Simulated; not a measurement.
{"material": "amorphous Si₅₄K₃₀B₁₆ oxide", "nominal_atomic_percent": {"B": 6.48, "K": 12.15, "O": 59.51, "Si": 21.86}, "how_its_cells_were_made": "The learned potential PET-MAD-S 1.6 cooled 6 melts of about 100 atoms (starting temperature 4000 to 4500 K) at 110 to 120 K/ps, with its pressure corrected to DFT's, to 45% of their starting temperature, and then to 300 K in a few ps. VASP, in r²SCAN+rVV10 without spin, then relaxed each glass's atoms and volume at 0 K. Springs kept the hot anions from pairing. So fast a quench leaves more disorder than a real glass has, and the composition may really crystallise or unmix.", "cell": "Number 4 of 6. One cell's values scatter about the glass's.", "atoms_in_the_cell": {"B": 7, "K": 11, "O": 58, "Si": 21}, "structure": {"method": "A learned potential's quench, last relaxed in r²SCAN+rVV10 by our DFT code.", "cubic_cell_side_angstrom": 11.523, "positions_angstrom": {"B": [[0.36, 6.93, 7.62], [4.57, 1.98, 2.48], [9.29, 4.36, 1.74], [10.09, 5.36, 3.84], [5.01, 4.51, 10.68], [0.14, 5.48, 5.85], [10.72, 2.28, 9.35]], "K": [[3.8, 7.42, 0.43], [11.11, 1.62, 0.84], [2.68, 0.47, 4.64], [7.8, 2.44, 4.12], [1.23, 8.57, 4.7], [7.03, 2.55, 0.35], [10.85, 11.39, 6.47], [1.77, 4.33, 8.86], [10.26, 5.41, 10.18], [0.61, 6.62, 1.67], [3.72, 7.02, 6.1]], "O": [[7.71, 5.53, 9.16], [10.3, 4.95, 2.58], [3.59, 9.65, 4.27], [5.37, 5.06, 2.44], [2.63, 10.95, 9.12], [9.65, 1.45, 9.81], [1.24, 7.74, 8.36], [5.52, 9.86, 9.91], [7.62, 7.31, 11.06], [10.97, 2.2, 7.97], [0.51, 10.84, 10.71], [7.0, 7.08, 2.11], [4.4, 4.01, 0.25], [9.42, 7.75, 1.47], [3.66, 3.04, 2.57], [9.94, 2.27, 5.54], [11.37, 3.04, 10.19], [6.3, 0.75, 6.5], [5.54, 5.8, 10.71], [0.97, 6.45, 6.4], [1.28, 6.27, 10.64], [8.73, 9.88, 2.95], [11.52, 4.27, 6.45], [8.33, 8.06, 4.81], [9.97, 10.15, 0.65], [10.69, 6.56, 7.96], [8.46, 0.11, 7.78], [4.65, 7.57, 3.07], [6.05, 7.59, 8.84], [1.69, 10.19, 6.67], [5.86, 2.01, 2.55], [7.92, 6.24, 6.67], [5.33, 0.29, 0.12], [11.16, 8.34, 10.52], [4.04, 5.18, 7.71], [4.69, 9.8, 1.77], [4.49, 2.58, 7.32], [8.08, 10.6, 5.41], [3.85, 0.09, 6.97], [2.17, 8.79, 10.54], [5.21, 3.71, 9.59], [9.73, 10.33, 9.57], [11.33, 9.08, 2.72], [8.6, 5.3, 0.92], [6.58, 9.79, 7.46], [6.36, 6.3, 4.56], [4.05, 9.13, 7.82], [8.8, 5.46, 4.3], [2.81, 5.51, 1.87], [5.42, 0.8, 9.0], [6.26, 9.49, 3.89], [7.53, 0.08, 10.31], [9.11, 3.08, 1.69], [3.84, 0.75, 2.28], [11.16, 5.77, 4.6], [9.14, 3.99, 7.54], [2.87, 10.98, 0.25], [6.54, 4.09, 7.31]], "Si": [[5.93, 11.39, 10.21], [6.73, 6.58, 9.91], [5.82, 6.46, 3.03], [8.84, 0.14, 9.36], [5.03, 4.01, 7.95], [7.83, 9.49, 4.22], [9.94, 9.22, 2.03], [10.71, 9.87, 10.77], [1.07, 7.67, 9.99], [7.33, 11.05, 6.77], [8.16, 6.86, 1.02], [5.53, 9.08, 8.48], [5.01, 1.08, 7.46], [4.2, 11.21, 1.14], [7.87, 4.94, 7.64], [7.88, 6.54, 5.1], [10.34, 3.14, 6.77], [4.74, 9.21, 3.33], [2.93, 10.39, 7.59], [2.07, 10.4, 10.51], [3.95, 4.46, 1.81]]}}, "density": {"method": "The volume that VASP's r²SCAN+rVV10 gave after the learned potential's quench.", "known_error": "It was 4% from the measured density (root mean square) in 45 oxide glasses and dense films.", "g_per_cm3": 2.2}, "thermal_conductivity": {"method": "Calculated by the harmonic theory of Allen and Feldman, in r²SCAN+rVV10 without spin, by our plane-wave PAW DFT code. That relaxed the cell's atoms again at its volume, to 0.003 eV/Å, and found its force constants by perturbation theory, at 500 eV and Γ. They were interpolated to 4×4×4 wavevectors, with the long-ranged forces of the Born charges. A mode's diffusivity sums its couplings to the others by the heat flux, and we gave that sum's delta function a Gaussian's standard deviation of 1.4 meV, which is four spacings of the lower half of the modes. The modes have Bose–Einstein statistics, and the structure is frozen at every temperature. Anharmonicity, the long free paths of sound waves, any electrons' heat and a film's interfaces are left out.", "known_error": "It usually reads low, and it failed its check on films. For about 55 bulk oxide glasses at room temperature, it gave a median 0.8 of the measured value, and 0.65 to 1.1 for eight in ten. About a quarter of those were measured as diffusivities, which we multiplied by our own heat capacities. For 19 oxide and nitride films the median was 0.8 too, but that range was 0.5 to 1.6, and it predicted the changes between one laboratory's films no better than assuming none. In–Zn and In–Ga–Zn oxides read 0.45 to 0.75, and no oxide of Hf or Zr could be checked. Other temperatures are nearly unchecked, and the cold values can be much lower still, as Si₃N₄'s was at 100 K.", "at_300_k_w_per_m_k": 0.611, "along_x_y_and_z_at_300_k_w_per_m_k": [0.597, 0.569, 0.668], "by_temperature_w_per_m_k": {"100 K": 0.353, "150 K": 0.453, "200 K": 0.522, "250 K": 0.572, "300 K": 0.611, "400 K": 0.667, "500 K": 0.704, "600 K": 0.729}}, "dielectric_response": {"method": "Perturbation theory in r²SCAN+rVV10 by our DFT code, on a shifted 2×2×2 mesh, with the ions' part from the harmonic modes at Γ. One soft mode can dominate that part in a cell.", "known_error": "These weren't themselves checked against measurements. In 356 oxide cells both constants were a median 2% above those of a method in VASP, whose static constant erred by about 25% against measured oxides. That one was 1.6 to 1.8 times too high for five of nine films with much La or Zr, and only 0.4 to 0.6 of the four highest measured constants, those of Nb₂O₅, SrTa₂O₆, LaLuO₃ and a bismuth borate.", "electronic_dielectric_constant": 2.16, "static_dielectric_constant": 5.03, "mean_born_charges_e": {"B": 2.02, "K": 1.17, "O": -1.58, "Si": 3.09}}, "run_times": ["r²SCAN+rVV10 relaxation, perturbation theory with a field and Allen–Feldman sums in our DFT code (97 atoms): 383 s on 16 vCPUs (AMD EPYC)."]}